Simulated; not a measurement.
{"formula": "Ni5Te", "space_group": "P-62m", "property": "magnetocrystalline anisotropy and orbital moments", "method": {"name": "r²SCAN with spin–orbit coupling, in the projected form, by second variation, summed by tetrahedra, without the spins' canting", "program": "dft", "known_error": "On 20 ferromagnetic metals in our tests, given their measured structures and orders, it had the measured easy direction for 16 and the anisotropy constant within a factor of two for 10, but another order can reverse its sign. r²SCAN has no unique form for spins that can tilt. On 60 random magnets with small cells, in the DFT code but with smearing, older PAW data and coarser k-meshes, the spin–orbit part in its multicollinear form, which we trust less, differed from the projected form's by a median of 21%, and had the other sign for 6."}, "notes": ["The anisotropy is for 0 K, and includes the dipolar energy. We haven't tested the orbital moments against measurements."], "caution": "The crystal's structure or ground state is in some doubt; see the notes after the results.", "structure": {"cell": {"a": 4.435, "c": 4.198}, "sites": [["Ni", "2c", "1/3", "2/3", 0], ["Ni", "3g", 0.3464, 0, 0.5], ["Te", "1a", 0, 0, 0]], "relaxed_in": "r²SCAN", "starting_structure": "a calculated one from the Alexandria database"}, "values": {"anisotropy_constant_MJ_per_m3": -0.3, "anisotropy_energy_meV_per_magnetic_atom": -0.044, "easy_plane_at_right_angles_to": "c", "direction_is_clear_of_the_k_point_error": true, "orbital_moments_μB": {"spins along c": {"Ni2": 0.038}, "spins along a": {"Ni2": 0.034}}}, "ground_state": {"method": "r²SCAN", "program": "dft", "energy_above_hull_meV_per_atom": 152, "magnetic_order": "antiferromagnetic", "kind_of_order_is_decided_in_this_method": false}, "notes_on_the_results": {"notes": ["In the calculated order, spins are parallel out to 2.66 Å, and opposed in all of the Ni2–Ni2 pairs at 4.20 Å and in none at 4.43 Å. An element's sites are numbered as they come in the structure. The real crystal's pattern can be another.", "Spin–orbit coupling is added to the collinear state by second variation. In r²SCAN the spin moments within atomic spheres are Ni2 ±0.44 μB.", "The spins lie in the plane at right angles to c. Along c they cost 0.044 meV per magnetic atom more, so K = −0.298 MJ/m³, to within about 0.096 from the k-points and how they are summed.", "In meV per magnetic atom, the energy along a less that along c is made of −0.0115 from spin–orbit coupling in second variation with smearing, −0.0285 from removing the smearing and −0.0042 from the dipolar fields between the atoms (without a sample's shape). Half the change in each element's spin–orbit energy is Ni −0.0251, Te +0.0117. That splits what two elements cause together equally between them, and would add up to the first part if second order were exact. The shares leave out what removing the smearing adds, so they are at best a rough guide to which element causes the anisotropy.", "Orbital moments are means over a site's atoms, projected on orthogonalised (Löwdin) atomic orbitals, in second variation, and positive where parallel to the atom's spin.", "The dipolar part is summed over the spin density of the run without spin–orbit coupling. It leaves out each atom's field on itself, taking an atom to be all the points that lie nearest to it.", "In its projected form, r²SCAN sees the spin density only along the direction that is being tested, so a tilt of the spins away from that direction has no exchange field. Symmetry lets the spins cant when they lie along some of these directions. The projected form leaves out the energy of that canting, which can exceed the whole anisotropy, and reverse its sign.", "The finest k-mesh has 10,935 points. The directions' energies are summed on it by tetrahedra, which have no smearing but converge more slowly with the k-mesh. The density, the spin and orbital moments and the elements' shares have a Gaussian smearing of 0.1 eV. The PAW data and the cutoff, of 528 eV, are the defaults of the DFT code.", "The remaining notes are on the crystal's structure and ground state.", "The magnetic order is undecided, since the lowest states are too close to rank with confidence. DFT often gives a metal weak moments that the real one lacks, so this one's may not be real."]}, "run_times": {"this_property": ["r²SCAN single point (12 atoms, 405 k-points, spin-polarised): 21 s on 8 vCPUs (Intel Xeon).", "NumPy and SciPy, dipolar sum over the spin density: 4 s on 8 vCPUs (Intel Xeon).", "r²SCAN single point with force-theorem magnetic anisotropy, continued from the converged state, 2 runs (12 atoms, 405 k-points, spin-polarised): 3.3 min (3,240-point k-mesh for the non-self-consistent bands) and 7.7 min (10,935-point k-mesh for the non-self-consistent bands) on 8 vCPUs (Intel Xeon).", "Together these used 91 vCPU-minutes."]}}